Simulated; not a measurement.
{"formula": "SrMgAg2Al", "space_group": "I-4m2", "property": "electric field gradients and quadrupole couplings", "method": {"name": "r²SCAN", "program": "dft", "known_error": "In our tests on 74 crystals, 83 quadrupole couplings of various elements lay typically 10% from the measured ones, and within 25% four times in five, though small ones can be far off."}, "notes": ["The gradients are for atoms at rest. Vzz is the tensor's principal value of largest size. A coupling is the size of eQVzz/h, for the isotope's tabulated quadrupole moment Q (Stone, IAEA, INDC(NDS)-0833, 2021)."], "caution": "Some of these results are doubtful; see the notes after them.", "values": {"sites": {"Sr": {"Vzz_1e21_V_per_m2": 2.32, "asymmetry": 0.0, "isotope": "87Sr", "quadrupole_coupling_size_MHz": 17.1, "highest_NQR_line_MHz": 2.86}, "Mg": {"Vzz_1e21_V_per_m2": 0.46, "asymmetry": 0.0, "isotope": "25Mg", "quadrupole_coupling_size_MHz": 2.21, "highest_NQR_line_MHz": 0.664}, "Ag": {"Vzz_1e21_V_per_m2": 7.08, "asymmetry": 0.15}, "Al": {"Vzz_1e21_V_per_m2": -0.73, "asymmetry": 0.0, "Vzz_axis": "along c", "isotope": "27Al", "quadrupole_coupling_size_MHz": 2.59, "highest_NQR_line_MHz": 0.776}}}, "structure": {"cell": {"a": 4.433, "c": 11.892}, "sites": [["Sr", "2a", 0, 0, 0], ["Mg", "2c", 0, 0.5, 0.25], ["Ag", "4e", 0, 0, 0.3822], ["Al", "2d", 0, 0.5, 0.75]], "relaxed_in": "r²SCAN", "starting_structure": "a calculated one from the Alexandria database"}, "ground_state": {"method": "r²SCAN", "program": "dft", "energy_above_hull_meV_per_atom": 36, "magnetic_order": "none"}, "notes_on_the_results": {"notes": ["At Al, a coarser mesh of k-points changes the gradient by 8%.", "By Löwdin's projections, Al's p orbital along the axis of Vzz holds 0.95 electrons, and the two across it 0.94 each on average. These counts move charge from anions to cations, so they compare only between sites with like neighbours, and to about 0.03 electron. In our tests an imbalance of under 0.2 electron followed the gradient poorly.", "At Sr, Mg and Ag, a coarser mesh of k-points may change the gradient by up to a quarter, or by 0.04 × 10²¹ V/m² where it is small."]}, "run_times": {"this_property": ["r²SCAN single point with electric field gradients (5 atoms, 4,000 k-points): 16 s on 16 vCPUs (AMD EPYC).", "r²SCAN single point with electric field gradients (5 atoms, 1,600 k-points): 20 s on 4 vCPUs (AMD EPYC).", "r²SCAN single point (5 atoms, 864 k-points): 19 s on 4 vCPUs (AMD EPYC).", "Together these used 6.9 vCPU-minutes."]}}